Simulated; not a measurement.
{"formula": "Hf2AuAl3", "space_group": "Fmmm", "property": "electric field gradients and quadrupole couplings", "method": {"name": "r²SCAN", "program": "dft", "known_error": "These runs use's own PAW data, which differ from the ground state's."}, "notes": ["The gradients are for atoms at rest. Vzz is the tensor's principal value of largest size. A coupling is the size of eQVzz/h, for the isotope's tabulated quadrupole moment Q (Stone, IAEA, INDC(NDS)-0833, 2021). A site's number counts its element's sites in the structure's order.", "Spin–orbit coupling is left out, which can move the gradients at and beside Hf and Au. In our tests it moved some heavy elements' by next to nothing, and Bi's in Bi₂Se₃ by over half."], "caution": "Some of these results are doubtful; see the notes after them.", "values": {"sites": {"Hf1": {"Vzz_1e21_V_per_m2": -29.7, "asymmetry": 0.36, "isotope": "177Hf", "quadrupole_coupling_size_MHz": 2418, "highest_NQR_line_MHz": 511}, "Hf2": {"Vzz_1e21_V_per_m2": -28.0, "asymmetry": 0.33, "isotope": "177Hf", "quadrupole_coupling_size_MHz": 2278, "highest_NQR_line_MHz": 483}, "Au": {"Vzz_1e21_V_per_m2": 2.34, "asymmetry": 0.01, "Vzz_axis": "along a", "isotope": "197Au", "quadrupole_coupling_size_MHz": 31.0, "highest_NQR_line_MHz": 15.5}, "Al1": {"Vzz_1e21_V_per_m2": 2.92, "asymmetry": 0.17, "isotope": "27Al", "quadrupole_coupling_size_MHz": 10.4, "highest_NQR_line_MHz": 3.09}, "Al2": {"Vzz_1e21_V_per_m2": 1.79, "asymmetry": 0.38, "isotope": "27Al", "quadrupole_coupling_size_MHz": 6.36, "highest_NQR_line_MHz": 1.86}}}, "structure": {"cell": {"a": 6.182, "b": 8.885, "c": 15.466}, "sites": [["Hf", "8f", 0.25, 0.25, 0.25], ["Hf", "8g", 0.2461, 0, 0], ["Au", "8i", 0, 0, 0.3332], ["Al", "8i", 0, 0, 0.1677], ["Al", "16m", 0, 0.2473, 0.4163]], "relaxed_in": "r²SCAN", "starting_structure": "a calculated one from the Alexandria database"}, "ground_state": {"method": "r²SCAN", "program": "dft", "energy_above_hull_meV_per_atom": 71, "magnetic_order": "none"}, "notes_on_the_results": {"notes": ["At Au, a coarser mesh of k-points changes the gradient by 6%.", "By Löwdin's projections in the DFT code, Au's d orbitals hold 9.51 electrons, and dxy + dx²−y² − (dxz + dyz)/2 − dz² is −0.06, with z along the axis of Vzz. These counts move charge from anions to cations, so they compare only between sites with like neighbours, and to about 0.03 electron. A positive imbalance makes Vzz more positive, but uneven p orbitals, which aren't counted, often outweigh it.", "The gradient at Au is less sure than the known error says. Those of linear gold(I) were 11 to 38% too small, and those of square-planar gold(III) up to 1.9 mm/s off, most of all where the measured one is near zero.", "At Hf1, Hf2, Al1 and Al2, a coarser mesh of k-points may change the gradient by up to a quarter, or by 0.04 × 10²¹ V/m² where it is small.", "The remaining notes are on the crystal's structure and ground state.", "The crystal lies 71 meV per atom above another structure of this formula, one from the Materials Project in space group R-3m."]}, "run_times": {"this_property": ["r²SCAN single point with electric field gradients (12 atoms, 1,008 k-points): 93 s on 4 vCPUs (Intel Xeon).", "r²SCAN single point with electric field gradients on a coarser k-mesh as a check (12 atoms, 504 k-points): 26 s on 4 vCPUs (Intel Xeon).", "r²SCAN single point (12 atoms, 504 k-points): 18 s on 16 vCPUs (Intel Xeon).", "Together these used 13 vCPU-minutes."]}}